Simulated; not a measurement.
{"formula": "PbCrSeO6", "space_group": "C2", "property": "electric field gradients and quadrupole couplings", "method": {"name": "r²SCAN", "program": "dft", "known_error": "In our tests on 74 crystals, none a known magnet or with a U, 83 quadrupole couplings lay typically 10% from the measured ones, but small ones can be far off, and in four salts with nearly degenerate d orbitals Fe's Mössbauer splittings were mostly 1.6 to 3 times too large."}, "notes": ["The gradients are for atoms at rest. Vzz is the tensor's principal value of largest size. A coupling is the size of eQVzz/h, for the isotope's tabulated quadrupole moment Q (Stone, IAEA, INDC(NDS)-0833, 2021). A site's number counts its element's sites in the structure's order.", "Spin–orbit coupling is left out, which can move the gradients at and beside Pb. In our tests it moved some heavy elements' by next to nothing, and Bi's in Bi₂Se₃ by over half.", "We haven't compared a gradient at Pb with measurement, so the known error doesn't cover it.", "The gradients are those of the magnetic state, whose order, uneven filling of the orbitals or slight distortion can give a site a gradient or an asymmetry that the structure's symmetry forbids. Where it makes a site's atoms differ, the largest is given. An NQR line leaves out the hyperfine field of that order, which would split it.", "The remaining notes are on the crystal's structure and ground state.", "r²SCAN can choose the wrong magnetic order, or give one to a crystal that really has none."], "caution": "The crystal's structure or ground state is in some doubt; see the notes after the results.", "structure": {"cell": {"a": 5.035, "b": 8.472, "c": 5.406, "beta": 91.53}, "sites": [["Pb", "2a", 0, 0, 0], ["Cr", "2b", 0, 0.6693, 0.5], ["Se", "2b", 0, 0.3261, 0.5], ["O", "4c", 0.1163, 0.4855, 0.6903], ["O", "4c", 0.1814, 0.1879, 0.6915], ["O", "4c", 0.2065, 0.7992, 0.6948]], "relaxed_in": "r²SCAN", "starting_structure": "a calculated one from the Alexandria database"}, "values": {"sites": {"Pb": {"Vzz_1e21_V_per_m2": -14.4, "asymmetry": 0.19}, "Cr": {"Vzz_1e21_V_per_m2": -6.54, "asymmetry": 0.09, "isotope": "53Cr", "quadrupole_coupling_size_MHz": 23.7, "highest_NQR_line_MHz": 11.9}, "Se": {"Vzz_1e21_V_per_m2": 5.9, "asymmetry": 0.15}, "O1": {"Vzz_1e21_V_per_m2": 13.2, "asymmetry": 0.61, "Vzz_axis": "towards a neighbouring Se", "isotope": "17O", "quadrupole_coupling_size_MHz": 8.16, "highest_NQR_line_MHz": 2.3}, "O2": {"Vzz_1e21_V_per_m2": 13.6, "asymmetry": 0.6, "Vzz_axis": "towards a neighbouring Se", "isotope": "17O", "quadrupole_coupling_size_MHz": 8.39, "highest_NQR_line_MHz": 2.37}, "O3": {"Vzz_1e21_V_per_m2": 9.86, "asymmetry": 0.56, "Vzz_axis": "towards a neighbouring Se", "isotope": "17O", "quadrupole_coupling_size_MHz": 6.1, "highest_NQR_line_MHz": 1.74}}}, "ground_state": {"method": "r²SCAN", "program": "dft", "energy_above_hull_meV_per_atom": 111, "magnetic_order": "antiferromagnetic"}, "notes_on_the_results": {"notes": ["By Löwdin's projections, O1's p orbital along the axis of Vzz holds 1.42 electrons, and the two across it 1.76 each on average; O2's p orbital along the axis of Vzz holds 1.42 electrons, and the two across it 1.76 each on average; O3's p orbital along the axis of Vzz holds 1.46 electrons, and the two across it 1.70 each on average. These counts move charge from anions to cations, so they compare only between sites with like neighbours, and to about 0.03 electron. In our tests such counts followed large changes of a gradient, but not always those of about 10%.", "The remaining notes are on the crystal's structure and ground state.", "Without a U, the gap in r²SCAN of a compound with moments on an open d shell can be several times too narrow."]}, "run_times": {"this_property": ["r²SCAN single point with electric field gradients (18 atoms, 192 k-points, spin-polarised): 54 s on 16 vCPUs (Intel Xeon).", "r²SCAN single point (18 atoms, 192 k-points, spin-polarised): 31 s on 16 vCPUs (AMD EPYC).", "Together these used 23 vCPU-minutes."]}}